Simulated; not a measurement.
{"formula": "Ag2ZnGeS4", "space_group": "I-4", "property": "orbital make-up of the electronic states", "method": {"name": "r²SCAN, with Löwdin's projections of the states", "program": "our DFT code", "known_error": "In our tests on 61 crystals, our DFT code and VASP agreed within 0.05 eV on a centre and 1 point on a share nine times in ten, but another choice of orbitals often changes a share by 10 to 60% of itself, and typically moves a centre by 0.1 eV, or by 0.3 for an early metal's d and 0.7 for a metal's p."}, "notes": ["Our DFT code projects the states on free atoms' orbitals, made orthogonal by Löwdin's method, and our own script averages over energy, so counts and shares are approximate.", "A shell's centre is the mean energy of the middle 80% of its filled states, over all its element's atoms, and its marks are the means around their 10% and 90% points. Its count includes its share of the bonds, so a formally empty shell has one too.", "In our tests against measurement (in arXiv:1505.05245 and arXiv:2007.11150), r²SCAN put the d states of Zn and Cd 1.6 to 3.2 eV too high.", "Energies are from the valence-band top, and states are counted down to −12 eV, or −17 for Zn 3d, Ge 4s, Ge 4p and S 3p. A shell may have gaps between its marks, so its centre is a mean and needn't be a level. Weight in a distant band can pull a mark far out, and the centre too.", "The shares of the highest filled and the lowest empty state are means over any states that are degenerate with them. Those within 0.3 eV can differ, since a flatter band nearby can outweigh that state.", "The remaining notes are on the crystal's structure and ground state.", "r²SCAN puts Cu's and Ag's filled d levels too high, so such a compound's gap is typically 0.6 to 1.1 eV too narrow, and can close."], "caution": "Some of these results are doubtful; see the notes after them.", "values": {"filled_shells": {"Ag 4d": {"electrons_per_atom": 9.8, "centre_eV": -2.93, "lower_mark_eV": -4.2, "upper_mark_eV": -1.1}, "Zn 3d": {"electrons_per_atom": 10.0, "centre_eV": -6.65, "lower_mark_eV": -6.8, "upper_mark_eV": -5.8}, "Ge 4s": {"electrons_per_atom": 1.2, "centre_eV": -10.58, "lower_mark_eV": -14.5, "upper_mark_eV": -6.4}, "Ge 4p": {"electrons_per_atom": 2.1, "centre_eV": null, "lower_mark_eV": null, "upper_mark_eV": -2.3}, "S 3p": {"electrons_per_atom": 4.9, "centre_eV": -3.1, "lower_mark_eV": -6.0, "upper_mark_eV": -0.6}}, "shares_within_0.3_eV_of_the_valence_band_top_percent": {"S 3p": 66, "Ag 4d": 29, "Zn 3d": 1, "Ge 4p": 1, "the rest": 3}, "shares_within_0.3_eV_of_the_conduction_band_bottom_percent": {"S 3p": 19, "Ge 4s": 16, "Ag 4d": 2, "the rest": 63}, "shares_of_the_highest_filled_state_percent": {"S 3p": 69, "Ag 4d": 27, "Zn 3d": 1, "Ge 4p": 1, "the rest": 2}, "shares_of_the_lowest_empty_state_percent": {"Ge 4s": 16, "S 3p": 12, "Ag 4d": 1, "the rest": 72}}, "structure": {"cell": {"a": 5.744, "c": 10.411}, "sites": [["Ag", "2a", 0, 0, 0], ["Ag", "2c", 0, 0.5, 0.25], ["Zn", "2b", 0, 0, 0.5], ["Ge", "2d", 0, 0.5, 0.75], ["S", "8g", 0.2101, 0.2598, 0.6275]], "relaxed_in": "r²SCAN", "starting_structure": "a calculated one from the Materials Project"}, "ground_state": {"method": "r²SCAN", "program": "our DFT code", "energy_above_hull_meV_per_atom": 0, "magnetic_order": "none"}, "notes_on_the_results": {"notes": ["Part of Ge 4p lies far down, among the s bands, which pull its lower mark down to −13.2 eV, and can pull its centre too, which comes out at −6.82 eV, so neither is given as a value.", "The rest of the states lies in shells that aren't named, such as most elements' outer s, or in no orbital, as between the atoms. At the conduction-band bottom it is so large that the named shells are a poor description. Most metals' empty p shells aren't projected on, so their neighbours' counts and shares take in part of that weight."]}, "run_times": {"this_property": ["Our DFT code, r²SCAN single point with density of states (8 atoms, 5×5×5 k-mesh, 11×11×11 k-mesh for the density of states): 15 s on 16 vCPUs (Intel Xeon)."]}}